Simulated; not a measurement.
{"series": "A free film of ZrO2, 6 layers of cations thick, with 4 in each, at its crystal's own lattice, doped with 1 × (2 Sm for Zr and 1 O vacancy) in the cell", "what_changes": "the phase and its face", "about": "These values are gathered from the members' own records, and the series may have further members that aren't given here. A pair of members is compared in the methods that have both. The methods disagree on it if two put it in opposite orders, each by more than any stated margin, and it's otherwise too close to tell if one is within that margin. Signs are counted likewise. A percentage is null where the mean size is within the margin. Agreement between methods doesn't show that they're right.", "quantities": [{"quantity": "the segregation energy from the middle to the top layer, in eV for each atom of the first-named dopant", "methods_and_checks": ["Single points, in VASP unless another code is named, on r²SCAN+rVV10 structures that the learned potential PET-MAD searched, at 0 K with static nuclei. One-shot HSE06 is HSE06's energy and levels on r²SCAN+rVV10's orbitals, without self-consistency. Each member is in the lowest form that was found to keep its phase and its dopants' depth, and their sites in those needn't be alike. r²SCAN+rVV10's segregation energies, against 4 estimated from annealed surfaces (Y in ZrO2 and Al2O3, Ca in MgO and Mg in Al2O3): 143% off on average (our mark is 50%), and 3 are too large in size; 4 of 4 have the right sign. This missed our marks. Their trends across dopants, and the solution energies, are unchecked. A search with twice the effort, from another seed, found a lower form, by over 0.05 eV a cell, in 3 of 35 of the dopants' depths that keep their phase. The largest gain was 1.05 eV a cell, or 70% of their mean solution energy."], "members": [{"member": "monoclinic (P2₁/c), (-111)", "note": "Its record lists doubts. With the dopants in the second layer, the O vacancy has ended at or partly at the top face, so the values there include its own segregation.", "r²SCAN+rVV10": -1.139, "r²SCAN": -1.134, "PBEsol": -1.09, "LDA": -1.114, "one-shot HSE06": -1.143}, {"member": "monoclinic (P2₁/c), (001)", "note": "Its record lists doubts. With the dopants in the middle, the bonds of a face's layer change by 0.32 Å, though the film passes our mark, so the values that count from it include that rearrangement.", "r²SCAN+rVV10": -0.516, "r²SCAN": -0.5, "PBEsol": -0.527, "LDA": -0.639, "one-shot HSE06": -0.545}, {"member": "polar orthorhombic (Pca2₁), (001), with 2 × (OH⁻ added on the polarisation's positive face and H⁺ added on its negative one)", "note": "Its record lists doubts. With the dopants in the middle, the bonds of a face's layer change by 0.50 Å, though the film passes our mark, so the values that count from it include that rearrangement. Its top is the polarisation's negative face.", "r²SCAN+rVV10": -0.444, "r²SCAN": -0.37, "PBEsol": -0.366, "LDA": -0.501, "one-shot HSE06": -0.349}, {"member": "polar orthorhombic (Pca2₁), (100)", "note": "Its record lists doubts. With the dopants in the middle, the bonds of a face's layer change by 0.35 Å, though the film passes our mark, so the values that count from it include that rearrangement.", "r²SCAN+rVV10": -0.713, "r²SCAN": -0.657, "PBEsol": -0.619, "LDA": -0.721, "one-shot HSE06": -0.599}, {"member": "tetragonal (P4₂/nmc), (101)", "note": "Its record lists doubts.", "r²SCAN+rVV10": -0.65, "r²SCAN": -0.638, "PBEsol": -0.554, "LDA": -0.56, "one-shot HSE06": -0.632}], "agreement": {"margin": 0.03, "all methods": {"on_each_member's_sign": {"agree": 5, "disagree": 0}, "on_each_pair's_order": {"agree": 8, "disagree": 2}}, "r²SCAN against r²SCAN+rVV10": {"on_each_member's_sign": {"agree": 5, "disagree": 0}, "on_each_pair's_order": {"agree": 9, "disagree": 0, "too_close_to_tell": 1}, "mean_difference": 0.0326, "mean_absolute_difference_as_percent_of_the_mean_size": 4.7, "mean_absolute_difference_in_changes_between_members_as_percent_of_their_mean_size": 11.5}, "PBEsol against r²SCAN+rVV10": {"on_each_member's_sign": {"agree": 5, "disagree": 0}, "on_each_pair's_order": {"agree": 9, "disagree": 0, "too_close_to_tell": 1}, "mean_difference": 0.0612, "mean_absolute_difference_as_percent_of_the_mean_size": 9.5, "mean_absolute_difference_in_changes_between_members_as_percent_of_their_mean_size": 16.3}, "LDA against r²SCAN+rVV10": {"on_each_member's_sign": {"agree": 5, "disagree": 0}, "on_each_pair's_order": {"agree": 9, "disagree": 1}, "mean_difference": -0.0146, "mean_absolute_difference_as_percent_of_the_mean_size": 8.8, "mean_absolute_difference_in_changes_between_members_as_percent_of_their_mean_size": 32.0}, "one-shot HSE06 against r²SCAN+rVV10": {"on_each_member's_sign": {"agree": 5, "disagree": 0}, "on_each_pair's_order": {"agree": 9, "disagree": 1}, "mean_difference": 0.0388, "mean_absolute_difference_as_percent_of_the_mean_size": 7.5, "mean_absolute_difference_in_changes_between_members_as_percent_of_their_mean_size": 24.3}}}, {"quantity": "the segregation energy from the middle to the second layer, in eV for each atom of the first-named dopant", "methods_and_checks": ["Single points, in VASP unless another code is named, on r²SCAN+rVV10 structures that the learned potential PET-MAD searched, at 0 K with static nuclei. One-shot HSE06 is HSE06's energy and levels on r²SCAN+rVV10's orbitals, without self-consistency. Each member is in the lowest form that was found to keep its phase and its dopants' depth, and their sites in those needn't be alike. r²SCAN+rVV10's segregation energies, against 4 estimated from annealed surfaces (Y in ZrO2 and Al2O3, Ca in MgO and Mg in Al2O3): 143% off on average (our mark is 50%), and 3 are too large in size; 4 of 4 have the right sign. This missed our marks. Their trends across dopants, and the solution energies, are unchecked. A search with twice the effort, from another seed, found a lower form, by over 0.05 eV a cell, in 3 of 35 of the dopants' depths that keep their phase. The largest gain was 1.05 eV a cell, or 70% of their mean solution energy."], "members": [{"member": "monoclinic (P2₁/c), (-111)", "note": "Its record lists doubts. With the dopants in the second layer, the O vacancy has ended at or partly at the top face, so the values there include its own segregation.", "r²SCAN+rVV10": -0.529, "r²SCAN": -0.491, "PBEsol": -0.506, "LDA": -0.598, "one-shot HSE06": -0.506}, {"member": "monoclinic (P2₁/c), (001)", "note": "Its record lists doubts. With the dopants in the middle, the bonds of a face's layer change by 0.32 Å, though the film passes our mark, so the values that count from it include that rearrangement.", "r²SCAN+rVV10": -0.487, "r²SCAN": -0.535, "PBEsol": -0.543, "LDA": -0.501, "one-shot HSE06": -0.634}, {"member": "polar orthorhombic (Pca2₁), (100)", "note": "Its record lists doubts. With the dopants in the middle, the bonds of a face's layer change by 0.35 Å, though the film passes our mark, so the values that count from it include that rearrangement.", "r²SCAN+rVV10": -0.683, "r²SCAN": -0.694, "PBEsol": -0.725, "LDA": -0.715, "one-shot HSE06": -0.727}, {"member": "tetragonal (P4₂/nmc), (101)", "note": "Its record lists doubts.", "r²SCAN+rVV10": -0.433, "r²SCAN": -0.431, "PBEsol": -0.383, "LDA": -0.38, "one-shot HSE06": -0.416}], "agreement": {"margin": 0.03, "all methods": {"on_each_member's_sign": {"agree": 4, "disagree": 0}, "on_each_pair's_order": {"agree": 5, "disagree": 1}}, "r²SCAN against r²SCAN+rVV10": {"on_each_member's_sign": {"agree": 4, "disagree": 0}, "on_each_pair's_order": {"agree": 5, "disagree": 1}, "mean_difference": -0.00475, "mean_absolute_difference_as_percent_of_the_mean_size": 4.6, "mean_absolute_difference_in_changes_between_members_as_percent_of_their_mean_size": 34.2}, "PBEsol against r²SCAN+rVV10": {"on_each_member's_sign": {"agree": 4, "disagree": 0}, "on_each_pair's_order": {"agree": 5, "disagree": 1}, "mean_difference": -0.00625, "mean_absolute_difference_as_percent_of_the_mean_size": 8.0, "mean_absolute_difference_in_changes_between_members_as_percent_of_their_mean_size": 48.4}, "LDA against r²SCAN+rVV10": {"on_each_member's_sign": {"agree": 4, "disagree": 0}, "on_each_pair's_order": {"agree": 6, "disagree": 0}, "mean_difference": -0.0155, "mean_absolute_difference_as_percent_of_the_mean_size": 7.9, "mean_absolute_difference_in_changes_between_members_as_percent_of_their_mean_size": 48.5}, "one-shot HSE06 against r²SCAN+rVV10": {"on_each_member's_sign": {"agree": 4, "disagree": 0}, "on_each_pair's_order": {"agree": 5, "disagree": 1}, "mean_difference": -0.0377, "mean_absolute_difference_as_percent_of_the_mean_size": 10.8, "mean_absolute_difference_in_changes_between_members_as_percent_of_their_mean_size": 72.1}}}, {"quantity": "the segregation energy from the second to the top layer, in eV for each atom of the first-named dopant", "methods_and_checks": ["Single points, in VASP unless another code is named, on r²SCAN+rVV10 structures that the learned potential PET-MAD searched, at 0 K with static nuclei. One-shot HSE06 is HSE06's energy and levels on r²SCAN+rVV10's orbitals, without self-consistency. Each member is in the lowest form that was found to keep its phase and its dopants' depth, and their sites in those needn't be alike. r²SCAN+rVV10's segregation energies, against 4 estimated from annealed surfaces (Y in ZrO2 and Al2O3, Ca in MgO and Mg in Al2O3): 143% off on average (our mark is 50%), and 3 are too large in size; 4 of 4 have the right sign. This missed our marks. Their trends across dopants, and the solution energies, are unchecked. A search with twice the effort, from another seed, found a lower form, by over 0.05 eV a cell, in 3 of 35 of the dopants' depths that keep their phase. The largest gain was 1.05 eV a cell, or 70% of their mean solution energy."], "members": [{"member": "monoclinic (P2₁/c), (-111)", "note": "Its record lists doubts. With the dopants in the second layer, the O vacancy has ended at or partly at the top face, so the values there include its own segregation.", "r²SCAN+rVV10": -0.61, "r²SCAN": -0.642, "PBEsol": -0.584, "LDA": -0.517, "one-shot HSE06": -0.637}, {"member": "monoclinic (P2₁/c), (001)", "note": "Its record lists doubts. With the dopants in the middle, the bonds of a face's layer change by 0.32 Å, though the film passes our mark, so the values that count from it include that rearrangement.", "r²SCAN+rVV10": -0.029, "r²SCAN": 0.035, "PBEsol": 0.016, "LDA": -0.138, "one-shot HSE06": 0.089}, {"member": "polar orthorhombic (Pca2₁), (100)", "note": "Its record lists doubts. With the dopants in the middle, the bonds of a face's layer change by 0.35 Å, though the film passes our mark, so the values that count from it include that rearrangement.", "r²SCAN+rVV10": -0.03, "r²SCAN": 0.037, "PBEsol": 0.107, "LDA": -0.006, "one-shot HSE06": 0.127}, {"member": "tetragonal (P4₂/nmc), (101)", "note": "Its record lists doubts.", "r²SCAN+rVV10": -0.217, "r²SCAN": -0.207, "PBEsol": -0.171, "LDA": -0.18, "one-shot HSE06": -0.215}], "agreement": {"margin": 0.03, "all methods": {"on_each_member's_sign": {"agree": 2, "disagree": 1, "too_close_to_tell": 1}, "on_each_pair's_order": {"agree": 5, "disagree": 0, "too_close_to_tell": 1}}, "r²SCAN against r²SCAN+rVV10": {"on_each_member's_sign": {"agree": 2, "disagree": 0, "too_close_to_tell": 2}, "on_each_pair's_order": {"agree": 5, "disagree": 0, "too_close_to_tell": 1}, "mean_difference": 0.0272, "mean_absolute_difference_as_percent_of_the_mean_size": 19.5, "mean_absolute_difference_in_changes_between_members_as_percent_of_their_mean_size": 18.2}, "PBEsol against r²SCAN+rVV10": {"on_each_member's_sign": {"agree": 2, "disagree": 0, "too_close_to_tell": 2}, "on_each_pair's_order": {"agree": 5, "disagree": 0, "too_close_to_tell": 1}, "mean_difference": 0.0635, "mean_absolute_difference_as_percent_of_the_mean_size": 28.7, "mean_absolute_difference_in_changes_between_members_as_percent_of_their_mean_size": 17.3}, "LDA against r²SCAN+rVV10": {"on_each_member's_sign": {"agree": 2, "disagree": 0, "too_close_to_tell": 2}, "on_each_pair's_order": {"agree": 5, "disagree": 0, "too_close_to_tell": 1}, "mean_difference": 0.0112, "mean_absolute_difference_as_percent_of_the_mean_size": 29.7, "mean_absolute_difference_in_changes_between_members_as_percent_of_their_mean_size": 32.1}, "one-shot HSE06 against r²SCAN+rVV10": {"on_each_member's_sign": {"agree": 2, "disagree": 0, "too_close_to_tell": 2}, "on_each_pair's_order": {"agree": 5, "disagree": 0, "too_close_to_tell": 1}, "mean_difference": 0.0625, "mean_absolute_difference_as_percent_of_the_mean_size": 34.3, "mean_absolute_difference_in_changes_between_members_as_percent_of_their_mean_size": 34.6}}}, {"quantity": "the solution energy in the middle, against the dopants' and the host's own compounds, in eV for each atom of the first-named dopant", "methods_and_checks": ["Single points, in VASP unless another code is named, on r²SCAN+rVV10 structures that the learned potential PET-MAD searched, at 0 K with static nuclei. One-shot HSE06 is HSE06's energy and levels on r²SCAN+rVV10's orbitals, without self-consistency. Each member is in the lowest form that was found to keep its phase and its dopants' depth, and their sites in those needn't be alike. r²SCAN+rVV10's segregation energies, against 4 estimated from annealed surfaces (Y in ZrO2 and Al2O3, Ca in MgO and Mg in Al2O3): 143% off on average (our mark is 50%), and 3 are too large in size; 4 of 4 have the right sign. This missed our marks. Their trends across dopants, and the solution energies, are unchecked. A search with twice the effort, from another seed, found a lower form, by over 0.05 eV a cell, in 3 of 35 of the dopants' depths that keep their phase. The largest gain was 1.05 eV a cell, or 70% of their mean solution energy."], "members": [{"member": "monoclinic (P2₁/c), (-111)", "note": "Its record lists doubts. With the dopants in the second layer, the O vacancy has ended at or partly at the top face, so the values there include its own segregation.", "r²SCAN+rVV10": 0.715, "r²SCAN": 0.75, "PBEsol": 0.678, "LDA": 0.609, "one-shot HSE06": 0.719}, {"member": "monoclinic (P2₁/c), (001)", "note": "Its record lists doubts. With the dopants in the middle, the bonds of a face's layer change by 0.32 Å, though the film passes our mark, so the values that count from it include that rearrangement.", "r²SCAN+rVV10": 0.276, "r²SCAN": 0.352, "PBEsol": 0.325, "LDA": 0.23, "one-shot HSE06": 0.435}, {"member": "polar orthorhombic (Pca2₁), (001), with 2 × (OH⁻ added on the polarisation's positive face and H⁺ added on its negative one)", "note": "Its record lists doubts. With the dopants in the middle, the bonds of a face's layer change by 0.50 Å, though the film passes our mark, so the values that count from it include that rearrangement. Its top is the polarisation's negative face.", "r²SCAN+rVV10": -0.058, "r²SCAN": -0.065, "PBEsol": -0.132, "LDA": -0.171, "one-shot HSE06": -0.122}, {"member": "polar orthorhombic (Pca2₁), (100)", "note": "Its record lists doubts. With the dopants in the middle, the bonds of a face's layer change by 0.35 Å, though the film passes our mark, so the values that count from it include that rearrangement.", "r²SCAN+rVV10": 0.749, "r²SCAN": 0.772, "PBEsol": 0.625, "LDA": 0.534, "one-shot HSE06": 0.702}, {"member": "tetragonal (P4₂/nmc), (101)", "note": "Its record lists doubts.", "r²SCAN+rVV10": -0.134, "r²SCAN": -0.142, "PBEsol": -0.225, "LDA": -0.261, "one-shot HSE06": -0.219}], "agreement": {"margin": 0.03, "all methods": {"on_each_member's_sign": {"agree": 5, "disagree": 0}, "on_each_pair's_order": {"agree": 9, "disagree": 1}}, "r²SCAN against r²SCAN+rVV10": {"on_each_member's_sign": {"agree": 5, "disagree": 0}, "on_each_pair's_order": {"agree": 9, "disagree": 0, "too_close_to_tell": 1}, "mean_difference": 0.0238, "mean_absolute_difference_as_percent_of_the_mean_size": 7.7, "mean_absolute_difference_in_changes_between_members_as_percent_of_their_mean_size": 8.3}, "PBEsol against r²SCAN+rVV10": {"on_each_member's_sign": {"agree": 5, "disagree": 0}, "on_each_pair's_order": {"agree": 9, "disagree": 1}, "mean_difference": -0.0554, "mean_absolute_difference_as_percent_of_the_mean_size": 19.4, "mean_absolute_difference_in_changes_between_members_as_percent_of_their_mean_size": 15.8}, "LDA against r²SCAN+rVV10": {"on_each_member's_sign": {"agree": 5, "disagree": 0}, "on_each_pair's_order": {"agree": 9, "disagree": 1}, "mean_difference": -0.121, "mean_absolute_difference_as_percent_of_the_mean_size": 31.4, "mean_absolute_difference_in_changes_between_members_as_percent_of_their_mean_size": 14.1}, "one-shot HSE06 against r²SCAN+rVV10": {"on_each_member's_sign": {"agree": 5, "disagree": 0}, "on_each_pair's_order": {"agree": 9, "disagree": 0, "too_close_to_tell": 1}, "mean_difference": -0.0066, "mean_absolute_difference_as_percent_of_the_mean_size": 18.6, "mean_absolute_difference_in_changes_between_members_as_percent_of_their_mean_size": 21.9}}}, {"quantity": "the solution energy in the top layer, against the dopants' and the host's own compounds, in eV for each atom of the first-named dopant", "methods_and_checks": ["Single points, in VASP unless another code is named, on r²SCAN+rVV10 structures that the learned potential PET-MAD searched, at 0 K with static nuclei. One-shot HSE06 is HSE06's energy and levels on r²SCAN+rVV10's orbitals, without self-consistency. Each member is in the lowest form that was found to keep its phase and its dopants' depth, and their sites in those needn't be alike. r²SCAN+rVV10's segregation energies, against 4 estimated from annealed surfaces (Y in ZrO2 and Al2O3, Ca in MgO and Mg in Al2O3): 143% off on average (our mark is 50%), and 3 are too large in size; 4 of 4 have the right sign. This missed our marks. Their trends across dopants, and the solution energies, are unchecked. A search with twice the effort, from another seed, found a lower form, by over 0.05 eV a cell, in 3 of 35 of the dopants' depths that keep their phase. The largest gain was 1.05 eV a cell, or 70% of their mean solution energy."], "members": [{"member": "monoclinic (P2₁/c), (-111)", "note": "Its record lists doubts. With the dopants in the second layer, the O vacancy has ended at or partly at the top face, so the values there include its own segregation.", "r²SCAN+rVV10": -0.425, "r²SCAN": -0.384, "PBEsol": -0.412, "LDA": -0.506, "one-shot HSE06": -0.423}, {"member": "monoclinic (P2₁/c), (001)", "note": "Its record lists doubts. With the dopants in the middle, the bonds of a face's layer change by 0.32 Å, though the film passes our mark, so the values that count from it include that rearrangement.", "r²SCAN+rVV10": -0.239, "r²SCAN": -0.148, "PBEsol": -0.201, "LDA": -0.409, "one-shot HSE06": -0.109}, {"member": "polar orthorhombic (Pca2₁), (001), with 2 × (OH⁻ added on the polarisation's positive face and H⁺ added on its negative one)", "note": "Its record lists doubts. With the dopants in the middle, the bonds of a face's layer change by 0.50 Å, though the film passes our mark, so the values that count from it include that rearrangement. Its top is the polarisation's negative face.", "r²SCAN+rVV10": -0.502, "r²SCAN": -0.434, "PBEsol": -0.498, "LDA": -0.672, "one-shot HSE06": -0.47}, {"member": "polar orthorhombic (Pca2₁), (100)", "note": "Its record lists doubts. With the dopants in the middle, the bonds of a face's layer change by 0.35 Å, though the film passes our mark, so the values that count from it include that rearrangement.", "r²SCAN+rVV10": 0.036, "r²SCAN": 0.115, "PBEsol": 0.007, "LDA": -0.187, "one-shot HSE06": 0.102}, {"member": "tetragonal (P4₂/nmc), (101)", "note": "Its record lists doubts.", "r²SCAN+rVV10": -0.784, "r²SCAN": -0.78, "PBEsol": -0.779, "LDA": -0.82, "one-shot HSE06": -0.85}], "agreement": {"margin": 0.03, "all methods": {"on_each_member's_sign": {"agree": 4, "disagree": 1}, "on_each_pair's_order": {"agree": 10, "disagree": 0}}, "r²SCAN against r²SCAN+rVV10": {"on_each_member's_sign": {"agree": 5, "disagree": 0}, "on_each_pair's_order": {"agree": 10, "disagree": 0}, "mean_difference": 0.0566, "mean_absolute_difference_as_percent_of_the_mean_size": 14.2, "mean_absolute_difference_in_changes_between_members_as_percent_of_their_mean_size": 11.1}, "PBEsol against r²SCAN+rVV10": {"on_each_member's_sign": {"agree": 4, "disagree": 0, "too_close_to_tell": 1}, "on_each_pair's_order": {"agree": 10, "disagree": 0}, "mean_difference": 0.0062, "mean_absolute_difference_as_percent_of_the_mean_size": 4.5, "mean_absolute_difference_in_changes_between_members_as_percent_of_their_mean_size": 7.5}, "LDA against r²SCAN+rVV10": {"on_each_member's_sign": {"agree": 4, "disagree": 1}, "on_each_pair's_order": {"agree": 10, "disagree": 0}, "mean_difference": -0.136, "mean_absolute_difference_as_percent_of_the_mean_size": 34.2, "mean_absolute_difference_in_changes_between_members_as_percent_of_their_mean_size": 24.3}, "one-shot HSE06 against r²SCAN+rVV10": {"on_each_member's_sign": {"agree": 5, "disagree": 0}, "on_each_pair's_order": {"agree": 10, "disagree": 0}, "mean_difference": 0.0328, "mean_absolute_difference_as_percent_of_the_mean_size": 14.9, "mean_absolute_difference_in_changes_between_members_as_percent_of_their_mean_size": 24.0}}}, {"quantity": "the change in the top's vacuum level over the bottom's, with the dopants in the top layer, in eV", "methods_and_checks": [{"for": ["monoclinic (P2₁/c), (-111)", "monoclinic (P2₁/c), (001)", "polar orthorhombic (Pca2₁), (100)", "tetragonal (P4₂/nmc), (101)"], "about": "Single points, in VASP unless another code is named, on r²SCAN+rVV10 structures that the learned potential PET-MAD searched, at 0 K with static nuclei. One-shot HSE06 is HSE06's energy and levels on r²SCAN+rVV10's orbitals, without self-consistency. Each member is in the lowest form that was found to keep its phase and its dopants' depth, and their sites in those needn't be alike. It hasn't been checked against measurements. A search with twice the effort, from another seed, found a lower form, by over 0.05 eV a cell, in 3 of 35 of the dopants' depths that keep their phase. The largest gain was 1.05 eV a cell, or 70% of their mean solution energy. A doped film often has several nearly tied forms, and which is lowest can change the vacuum's step by 1 eV, or as much as its whole size."}, {"for": ["polar orthorhombic (Pca2₁), (001), with 2 × (OH⁻ added on the polarisation's positive face and H⁺ added on its negative one)"], "about": "Single points, in VASP unless another code is named, on r²SCAN+rVV10 structures that the learned potential PET-MAD searched, at 0 K with static nuclei. One-shot HSE06 is HSE06's energy and levels on r²SCAN+rVV10's orbitals, without self-consistency. Each member is in the lowest form that was found to keep its phase and its dopants' depth, and their sites in those needn't be alike. It hasn't been checked against measurements. A search with twice the effort, from another seed, found a lower form, by over 0.05 eV a cell, in 3 of 35 of the dopants' depths that keep their phase. The largest gain was 1.05 eV a cell, or 70% of their mean solution energy. With hydrogen on the faces, the levels depend on which of several nearly tied arrangements is lowest. In 33 of our first 94 watered films with several forms, those within 0.1 eV of each other differed by over 0.5 eV in the vacuum's step, and by up to 1.9 eV, or 30% of an ionisation energy. A doped film often has several nearly tied forms, and which is lowest can change the vacuum's step by 1 eV, or as much as its whole size."}], "members": [{"member": "monoclinic (P2₁/c), (-111)", "note": "Its record lists doubts. With the dopants in the second layer, the O vacancy has ended at or partly at the top face, so the values there include its own segregation.", "r²SCAN+rVV10": -1.17, "r²SCAN": -1.18, "PBEsol": -1.14, "LDA": -1.13}, {"member": "monoclinic (P2₁/c), (001)", "note": "Its record lists doubts. With the dopants in the middle, the bonds of a face's layer change by 0.32 Å, though the film passes our mark, so the values that count from it include that rearrangement. "}, {"member": "polar orthorhombic (Pca2₁), (001), with 2 × (OH⁻ added on the polarisation's positive face and H⁺ added on its negative one)", "note": "Its record lists doubts. With the dopants in the middle, the bonds of a face's layer change by 0.50 Å, though the film passes our mark, so the values that count from it include that rearrangement. Its top is the polarisation's negative face.", "r²SCAN+rVV10": 0.08, "r²SCAN": 0.07, "PBEsol": 0.1, "LDA": 0.13}, {"member": "polar orthorhombic (Pca2₁), (100)", "note": "Its record lists doubts. With the dopants in the middle, the bonds of a face's layer change by 0.35 Å, though the film passes our mark, so the values that count from it include that rearrangement.", "r²SCAN+rVV10": -1.41, "r²SCAN": -1.41, "PBEsol": -1.34, "LDA": -1.33}, {"member": "tetragonal (P4₂/nmc), (101)", "note": "Its record lists doubts.", "r²SCAN+rVV10": -0.59, "r²SCAN": -0.59, "PBEsol": -0.59, "LDA": -0.59}]}]}